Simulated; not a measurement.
{"formula": "Ni7Sn", "space_group": "Fm-3m", "property": "optical response and colour of a metal", "method": {"name": "r²SCAN", "program": "dft", "known_error": "In our tests on 21 metals, its reflectance near 633 nm missed the measured one by 4 percentage points in the median, but by 19 to 28 in copper, TiN and AuAl₂, and in an earlier test by 38 in VN."}, "notes": ["The spectrum is that of independent particles, without local fields or spin–orbit coupling. The free electrons' damping isn't calculated, but taken as 0.1 eV. The transitions between bands are smeared by 0.1 eV, and their lifetimes, which would smooth peaks and dips, are left out.", "A reflectance is a flat surface's at normal incidence, and the colour is that of its mirror reflection in daylight. They and ε are means over polarisations. The film is free-standing and has that mean ε, and the sunlight is AM1.5G. The sphere is far smaller than the wavelength, and a value for a range is a mean over photon energy.", "These are the figures of the magnetic order that is given, and can change much with that order. The plasma energy and colour can be far off if the moments are false.", "The lowest plasmon is taken as the first energy at which ε₁ rises through zero with an ε₂ under 2, or under 5 if that zero is sharp. The strongest peak of energy loss can lie far higher. Over 8 eV ε₁ often grazes zero, so the plasmon can be many eV wide, and another zero could have counted. Its energy hasn't been tested against measurement.", "The remaining notes are on the crystal's structure and ground state.", "r²SCAN can give a metal moments that are too large, or that the real one lacks, and can choose the wrong order."], "structure": {"cell": {"a": 7.195}, "sites": [["Ni", "4a", 0, 0, 0], ["Ni", "24d", 0, 0.25, 0.25], ["Sn", "4b", 0.5, 0.5, 0.5]], "relaxed_in": "r²SCAN", "starting_structure": "a calculated one from the Alexandria database"}, "values": {"unscreened_plasma_energy_of_free_electrons_eV": 3.9, "lowest_plasmon_eV": 16.1, "interband_onset_eV": null, "reflectance_percent": {"450 nm": 61, "550 nm": 63, "633 nm": 62, "650 nm": 63}, "permittivity_at_633_nm": {"ε1": -8.1, "ε2": 19}, "interband_ε2": {"0.5 eV": 169, "0.75 eV": 82, "1 eV": 45, "1.25 eV": 39, "1.5 eV": 25, "2 eV": 19, "3 eV": 9.7, "5 eV": 7.3}, "plasmonic_quality_−ε1/ε2_at_633_nm": 0.44, "colour_CIELAB": {"L*": 83, "a*": -1, "b*": 2, "C*": 2}, "sunlight_absorbed_by_an_opaque_piece_percent": 31, "daylight_through_a_10_nm_film_percent": 24, "absorption_of_a_small_sphere_in_water_um2_per_um3": {"400 to 700 nm": 18, "700 to 1350 nm": 3.7}, "mean_interband_ε2_from_800_to_2500_nm": 63}, "ground_state": {"method": "r²SCAN", "program": "dft", "energy_above_hull_meV_per_atom": 73, "magnetic_order": "ferromagnetic"}, "notes_on_the_results": {"notes": ["The mean ε₁ first rises through zero at 4.44 eV, but with an ε₂ of 6.3 that is too damped to count as a plasmon. The lowest zero that is sharp, or has little loss, is the plasmon at 16.10 eV.", "Up to 8 eV, the mean ε₂ of the transitions between bands has a local peak of 7.2 at 5.1 eV. It is already over 1 at 0.3 eV, the lowest energy that is looked at, so no onset is given. A clear window, in which it stays under 1 just above the plasmon, is looked for only where the plasmon lies under 5 eV.", "Between 0.5 and 5 eV, a small sphere of it in water absorbs with its most prominent peak at 4.04 eV, where its cross-section for each volume is 64 μm² per μm³ and ε is −1.4 + 6.0i. The sphere's plasmon needs ε₁ near −3.5 and a small ε₂."]}, "run_times": {"this_property": ["r²SCAN single point with independent-particle optics (8 atoms, 1,024 k-points, 140 bands, k·p interpolation between the k-points, spin-polarised): 2.8 min on 4 vCPUs (AMD EPYC)."]}}